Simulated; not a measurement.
{"formula": "MnCoAs2", "space_group": "P-3m1", "property": "orbital make-up of the electronic states", "method": {"name": "r²SCAN, with Löwdin's projections of the states", "program": "our DFT code", "known_error": "In our tests on 61 crystals, our DFT code and VASP agreed within 0.05 eV on a centre and 1 point on a share nine times in ten, but another choice of orbitals often changes a share by 10 to 60% of itself, and typically moves a centre by 0.1 eV, or by 0.3 for an early metal's d and 0.7 for a metal's p."}, "notes": ["Our DFT code projects the states on free atoms' orbitals, made orthogonal by Löwdin's method, and our own script averages over energy, so counts and shares are approximate.", "A shell's centre is the mean energy of the middle 80% of its filled states, over all its element's atoms, and its marks are the means around their 10% and 90% points. Its count includes its share of the bonds, so a formally empty shell has one too.", "Energies are from the Fermi level, and states are counted down to −12 eV, or −17 for As 4s and As 4p. A shell may have gaps between its marks, so its centre is a mean and needn't be a level. Weight in a distant band can pull a mark far out, and the centre too.", "Densities of states are of both spins, and are converged to about 5%, except beside narrow peaks and in dips. Those at the Fermi level are averaged over about 0.1 eV, so beside a steep edge they take in its tail.", "The rest of the states lies in shells that aren't named, such as most elements' outer s, or in no orbital, as between the atoms. Most metals' empty p shells aren't projected on, so their neighbours' counts and shares take in part of that weight.", "The remaining notes are on the crystal's structure and ground state.", "r²SCAN puts the magnetic metals Cr, Fe and Co too low in energy beside many of their compounds, so one that has been made can seem unstable, most of all where that element is among its competing phases.", "r²SCAN can give a metal moments that are too large, or that the real one lacks, and can choose the wrong order."], "caution": "The crystal's structure or ground state is in some doubt; see the notes after the results.", "structure": {"cell": {"a": 3.702, "c": 5.206}, "sites": [["Mn", "1a", 0, 0, 0], ["Co", "1b", 0, 0, 0.5], ["As", "2d", "1/3", "2/3", 0.2851]], "relaxed_in": "r²SCAN", "starting_structure": "a calculated one from the Open Quantum Materials Database"}, "values": {"filled_shells": {"Mn 3d": {"electrons_per_atom": 5.5, "centre_eV": -3.28, "lower_mark_eV": -5.0, "upper_mark_eV": -1.4}, "Co 3d": {"electrons_per_atom": 7.9, "centre_eV": -2.07, "lower_mark_eV": -4.3, "upper_mark_eV": -0.8}, "As 4s": {"electrons_per_atom": 1.7, "centre_eV": -11.57, "lower_mark_eV": -13.2, "upper_mark_eV": -7.1}, "As 4p": {"electrons_per_atom": 3.8, "centre_eV": -3.95, "lower_mark_eV": -6.5, "upper_mark_eV": -1.2}}, "states_at_the_fermi_level_per_eV_per_atom": 0.32, "mean_states_per_eV_per_atom_in_ranges_from_the_fermi_level": {"−1.5 to 0 eV": 0.75, "−0.3 to 0 eV": 0.36, "0 to 0.3 eV": 0.29, "0 to 1.5 eV": 0.55}, "shares_at_the_fermi_level_percent": {"As 4p": 42, "Co 3d": 29, "Mn 3d": 18, "As 4s": 6, "the rest": 5}, "states_at_the_fermi_level_per_eV_per_atom_of_its_element": {"Mn 3d": 0.22, "Co 3d": 0.37, "As 4s": 0.039, "As 4p": 0.26}}, "ground_state": {"method": "r²SCAN", "program": "our DFT code", "energy_above_hull_meV_per_atom": 3, "magnetic_order": "ferromagnetic"}, "notes_on_the_results": {"notes": ["Within 1.5 eV of the Fermi level the density of states, per eV and atom and averaged over about 0.1 eV, is highest (1.36) at −1.15 eV. It stays above half of that from −2.28 to −0.68 eV, which reaches beyond those 1.5 eV. Within 1.5 eV of the Fermi level it is lowest (0.23) at +0.45 eV.", "The remaining notes are on the crystal's structure and ground state.", "The crystal's relaxation moved far from the starting structure.", "The crystal's relaxation began in space group P2_1/m with 8 atoms in the primitive cell, and ended within 0.03 Å of the higher symmetry of space group P-3m1."]}, "run_times": {"this_property": ["Our DFT code, r²SCAN single point with density of states (8 atoms, 420 k-points, 2,340-point k-mesh for the density of states, spin-polarised): 84 s on 16 vCPUs (AMD EPYC)."]}}